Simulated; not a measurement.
{"property": "energy of a planar fault", "host": "Cu", "host_structure": "fcc", "fault": "extrinsic stacking fault on (1 1 1)", "series": ["The extrinsic stacking fault on (1 1 1) in fcc crystals", "Planar faults in fcc Cu"], "definition": "The energy is the excess over the perfect crystal, for each unit of the fault's area.", "method": "r²SCAN in our DFT code, with plane waves and PAW, in a periodic cell of 13 atoms with no vacuum, and one fault in its 27 Å. The stacking defines the structure, so none was searched for. The atoms and the cell relaxed along the normal, keeping the threefold symmetry. The plane waves faded out smoothly about a cutoff of 450 eV, with Gaussian smearing of 0.2 eV, and energies are taken to zero width. It was relaxed on 24×24×3 k-points, and its energy is on 44×44×4. Our DFT code's search for lower electronic states ran on each final structure, and included magnetic ones. PBEsol, RPBE and LDA repeated it as single points on r²SCAN's structures, at 360, 360 and 360 eV. The structures were scaled by 0.997 for PBEsol, 1.027 for RPBE and 0.984 for LDA, which brings the pure host to that functional's own volume. As one of a random few per cent, r²SCAN's single points were repeated in VASP 6.6.1, at 520 eV and from our DFT code's moments, on the coarser mesh and with our DFT code's change to the finer one added. There is no spin–orbit coupling, and no vibration or temperature. Neighbours are listed out to 3.08 Å, or to 1.22 times the nearest one's distance if that is more.", "known_errors": "Against measured intrinsic faults in eight fcc metals, three of them from compilations, the median error was 7% (11 mJ/m²) in r²SCAN, 9% in PBEsol and 21% in RPBE. Other stackings weren't checked, nor any hcp metal but Co. Cells half as long again moved 14 faults' energies by 1.2 mJ/m² (0.5%) on average, and at most by 9 (2.5%). A metal's expansion is an estimate, corrected by the finer mesh's stress and a guessed stiffness, and can differ by 0.05 Å from its relaxed structure's.", "fault_energy_mJ_per_m2": {"r2SCAN": 52.7, "PBEsol": 49.2, "RPBE": 42.0, "LDA": 52.4, "r2SCAN in VASP": 49.9}, "agreement": "The methods agree on the sign. They span 10.7, or 22% of their mean size.", "at_the_fault_r2SCAN": {"energy_for_each_cell_of_the_plane_meV": 18.2, "area_of_that_cell_ang2": 5.54, "on_the_coarser_mesh_mJ_per_m2": 52.1, "expansion_along_the_normal_ang": 0.01, "before_relaxing_mJ_per_m2": 52.9, "layers_by_cubic_or_hexagonal_stacking": "ccccchchccccc", "nearest_inequivalent_atoms": [{"element": "Cu", "height_ang": -4.14, "stacking": "cubic", "neighbours_ang": "9 Cu at 2.528, 3 Cu at 2.532", "bader_charge_e": 0.0}, {"element": "Cu", "height_ang": -2.07, "stacking": "hexagonal", "neighbours_ang": "12 Cu at 2.530", "bader_charge_e": 0.0}, {"element": "Cu", "height_ang": 0.0, "stacking": "cubic", "neighbours_ang": "12 Cu at 2.529", "bader_charge_e": 0.0}]}, "perfect_crystal_r2SCAN": {"space_group": "Fm-3m (225)", "unstrained_cell_to_which_the_indices_refer": {"a_ang": 3.576, "b_ang": 3.576, "c_ang": 3.576, "alpha": 90.0, "beta": 90.0, "gamma": 90.0}, "bulk_modulus_at_fixed_shape_and_sites_GPa": 162, "atoms": [{"element": "Cu", "neighbours_ang": "12 Cu at 2.528", "bader_charge_e": 0.0}]}, "structure_r2SCAN": {"space_group": "P-3m1 (164)", "cell_ang": [[2.528, 0.0, 0.0], [1.264, 2.19, 0.0], [0.0, 0.0, 26.848]], "atoms_ang": ["Cu 0.000 0.000 -0.005", "Cu 2.528 1.460 2.059", "Cu 1.264 0.730 4.124", "Cu 0.000 0.000 6.188", "Cu 2.528 1.460 8.251", "Cu 1.264 0.730 10.320", "Cu 2.528 1.460 12.387", "Cu 0.000 0.000 14.453", "Cu 2.528 1.460 16.522", "Cu 1.264 0.730 18.585", "Cu 0.000 0.000 20.649", "Cu 2.528 1.460 22.714", "Cu 1.264 0.730 24.778"]}, "run_times": ["r²SCAN relaxation of the perfect crystal, in our DFT code (1 atoms): 12 s on 8 vCPUs (AMD EPYC).", "r²SCAN relaxation of a fault, with single points of it and of the perfect crystal, in our DFT code (13 atoms): 270 s on 16 vCPUs (AMD EPYC).", "PBEsol search for the perfect crystal's volume, in our DFT code (1 atoms): 4 s on 8 vCPUs (AMD EPYC).", "PBEsol single points on r²SCAN's structures, in our DFT code (13 atoms): 96 s on 16 vCPUs (AMD EPYC).", "RPBE search for the perfect crystal's volume, in our DFT code (1 atoms): 6 s on 8 vCPUs (AMD EPYC).", "RPBE single points on r²SCAN's structures, in our DFT code (13 atoms): 103 s on 16 vCPUs (AMD EPYC).", "LDA search for the perfect crystal's volume, in our DFT code (1 atoms): 4 s on 8 vCPUs (AMD EPYC).", "LDA single points on r²SCAN's structures, in our DFT code (13 atoms): 96 s on 16 vCPUs (AMD EPYC)."]}